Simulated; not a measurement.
{"formula": "K3Re2NCl10", "space_group": "I4/mmm", "property": "band gap", "method": {"name": "HSE06, without phonons or spin–orbit coupling", "program": "dft", "known_error": "In our one test on a magnet of a 4d or 5d metal HSE06's gap was about 2 eV wider than the measured one, and in 44 magnetic insulators of 3d metals it missed by 0.7 eV on average."}, "notes": ["Whether the gap is direct is judged in the zone of the magnetic cell, which is twice as large as the crystal's primitive cell and folds its bands.", "Spin–orbit coupling, which is left out, may change this gap.", "An atomic sphere holds only a third to three quarters of a 4d or 5d ion's spin.", "The remaining notes are on the crystal's structure and ground state.", "The magnetic orders were compared without spin–orbit coupling, which is strong on Re, and can change which is lowest.", "r²SCAN+rVV10 can choose the wrong magnetic order, or give one to a crystal that really has none."], "caution": "The crystal's structure or ground state is in some doubt; see the notes after the results.", "values": {"band_gap_eV": 2.06, "gap_type": "indirect", "least_direct_gap_eV": 2.18, "band_gap_with_spin_orbit_eV": null, "sizes_of_the_largest_moments_within_atomic_spheres_μB": {"Re": 0.84, "N": 0.36}}, "structure": {"cell": {"a": 6.912, "c": 17.307}, "sites": [["K", "2a", 0, 0, 0], ["K", "4d", 0, 0.5, 0.25], ["Re", "4e", 0, 0, 0.3964], ["N", "2b", 0, 0, 0.5], ["Cl", "4e", 0, 0, 0.2546], ["Cl", "16m", 0.2402, 0.2402, 0.3872]], "relaxed_in": "r²SCAN+rVV10", "starting_structure": "a calculated one, made by putting other elements into a structure from the Materials Project or the Crystallography Open Database and relaxing it with the learned potential PET-OMat"}, "ground_state": {"method": "r²SCAN+rVV10", "program": "dft", "energy_above_hull_meV_per_atom": 2, "band_gap_eV": 1.13, "band_gap_with_spin_orbit_eV": 0.97, "magnetic_order": "antiferromagnetic"}, "notes_on_the_results": {"notes": ["HSE06 with spin–orbit coupling isn't set up here for magnets. The change that the coupling makes in r²SCAN+rVV10 would leave a gap of 1.90 eV, but what it does to this partly filled shell there needn't hold in HSE06.", "The remaining notes are on the crystal's structure and ground state.", "The ground state's band edges weren't searched for again with spin–orbit coupling, so its gap with that may be too wide."]}, "run_times": {"this_property": ["HSE06 single point with band energies (32 atoms, 8 k-points, bands at 5 k-points, spin-polarised): 91 s on 32 vCPUs (Intel Xeon)."]}}